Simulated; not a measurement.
{"formula": "Ag2ScInO4", "space_group": "P-3m1", "property": "spin–orbit splittings at the band edges", "method": {"name": "r²SCAN with spin–orbit coupling", "program": "dft", "known_error": "In our tests on 11 semiconductors with no atom heavier than tellurium, r²SCAN's split-off energies were typically 5% under the measured ones (in Carrier and Wei, arXiv:cond-mat/0403409), while its gaps are usually too narrow, and its spin splittings have had only one test against measurement (Sakano et al., arXiv:1205.3005)."}, "notes": ["The bands, and so the gap, were made self-consistent with spin–orbit coupling, with no atom moved.", "The crystal has an inversion, which with time reversal keeps every level twofold, so no band's spins are split.", "The remaining notes are on the crystal's structure and ground state.", "r²SCAN puts Cu's and Ag's filled d levels too high, so such a compound's gap is typically 0.8 to 1.5 eV too narrow, and can close."], "structure": {"cell": {"a": 3.243, "c": 12.524}, "sites": [["Ag", "2d", "1/3", "2/3", 0.246], ["Sc", "1a", 0, 0, 0], ["In", "1b", 0, 0, 0.5], ["O", "2d", "1/3", "2/3", 0.0805], ["O", "2d", "1/3", "2/3", 0.4126]], "relaxed_in": "r²SCAN", "starting_structure": "a calculated one from the Open Quantum Materials Database"}, "values": {"r²SCAN_gap_without_the_coupling_eV": 1.26, "r²SCAN_gap_with_the_coupling_eV": 1.25, "valence_top_at": "L", "conduction_bottom_at": "Γ", "valence_spin_splitting_meV": 0, "valence_spin_splitting_coefficient_α_eV_Å": 0, "conduction_spin_splitting_meV": 0, "conduction_spin_splitting_coefficient_α_eV_Å": 0}, "ground_state": {"method": "r²SCAN", "program": "dft", "energy_above_hull_meV_per_atom": 3, "magnetic_order": "none"}, "notes_on_the_results": {"notes": ["Without the coupling, neither edge is a threefold level that lies clear of the other bands, so no split-off energy is given."]}, "run_times": {"this_property": ["r²SCAN+SOC single point with band energies (8 atoms, 98 k-points, with a search for the band edges over many further k-points): 9 s on 16 vCPUs (AMD EPYC)."]}}